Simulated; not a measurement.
{"formula": "Y2InSn", "space_group": "P2_1/m", "property": "Bader charges", "method": {"name": "r²SCAN, with Bader's analysis of the density", "program": "our DFT code", "known_error": "In our tests on over 100 crystals, our DFT code's and VASP's mean charges of an element differed by 0.01 e in the median, and by about 0.3 e at most, in perchlorates, where our DFT code's match a calculation with all the electrons."}, "notes": ["A Bader charge is not an oxidation state: in a salt it's usually smaller, and in an alloy it also counts how the atoms share the space.", "Our own script averages the atoms' charges, and gives any maximum of the density on a bond between two like atoms of a non-metal or metalloid to those atoms.", "Electrons between the atoms, as in an electride, count as an atom's unless the density has a maximum there.", "The values leave out spin–orbit coupling."], "values": {"mean_charges_e": {"Y": 1.55, "In": -1.42, "Sn": -1.69}, "mean_basin_volumes_Å3": {"Y": 18.7, "In": 36.0, "Sn": 38.2}}, "structure": {"cell": {"a": 6.138, "b": 4.293, "c": 8.901, "beta": 107.9}, "sites": [["Y", "2e", 0.2005, 0.25, 0.4294], ["Y", "2e", 0.7059, 0.25, 0.9333], ["In", "2e", 0.6164, 0.25, 0.2953], ["Sn", "2e", 0.1219, 0.25, 0.7944]], "relaxed_in": "r²SCAN", "starting_structure": "a calculated one from the Alexandria database"}, "ground_state": {"method": "r²SCAN", "program": "our DFT code", "energy_above_hull_meV_per_atom": 19, "magnetic_order": "none"}, "run_times": {"this_property": ["Our DFT code, r²SCAN single point with Bader charges (8 atoms, 384 k-points): 12 s on 16 vCPUs (AMD EPYC)."]}}